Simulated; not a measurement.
{"formula": "LaMn2GeN", "space_group": "Cmcm", "property": "Bader charges", "method": {"name": "r²SCAN, with Bader's analysis of the density", "program": "our DFT code", "known_error": "In our tests on over 100 crystals, our DFT code's and VASP's mean charges of an element differed by 0.01 e in the median, and by about 0.3 e at most, in perchlorates, where our DFT code's match a calculation with all the electrons."}, "notes": ["A Bader charge is not an oxidation state: in a salt it's usually smaller, and in an alloy it also counts how the atoms share the space.", "Our own script averages the atoms' charges, and gives any maximum of the density on a bond between two like atoms of a non-metal or metalloid to those atoms.", "The remaining notes are on the crystal's structure and ground state.", "r²SCAN can choose the wrong magnetic order, or give one to a crystal that really has none."], "caution": "The crystal's structure or ground state is in some doubt; see the notes after the results.", "structure": {"cell": {"a": 3.915, "b": 11.535, "c": 7.377}, "sites": [["La", "4c", 0, 0.4577, 0.25], ["Mn", "8f", 0, 0.1625, 0.0568], ["Ge", "4c", 0, 0.7321, 0.25], ["N", "4a", 0, 0, 0]], "relaxed_in": "r²SCAN", "starting_structure": "a calculated one, made by putting other elements into a structure from the Materials Project or the Crystallography Open Database and relaxing it with the learned potential PET-OMat"}, "values": {"mean_charges_e": {"La": 1.7, "Mn": 0.66, "Ge": -1.34, "N": -1.68}, "mean_basin_volumes_Å3": {"La": 20.3, "Mn": 13.1, "Ge": 22.7, "N": 14.2}}, "ground_state": {"method": "r²SCAN", "program": "our DFT code", "energy_above_hull_meV_per_atom": 0, "magnetic_order": "antiferromagnetic"}, "notes_on_the_results": {"notes": ["The remaining notes are on the crystal's structure and ground state.", "Calculated moments can open a gap as narrow as this crystal's in one that is really a metal, as r²SCAN's do in TaSe₂, though a real gap may also be wider."]}, "run_times": {"this_property": ["Our DFT code, r²SCAN single point with Bader charges (10 atoms, 540 k-points, spin-polarised): 43 s on 16 vCPUs (AMD EPYC)."]}}